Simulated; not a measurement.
{"formula": "Sc2Pt9Sb", "space_group": "P4/mmm", "property": "electric field gradients and quadrupole couplings", "method": {"name": "r²SCAN", "program": "dft", "known_error": "These runs use's own PAW data, which differ from the ground state's."}, "notes": ["The gradients are for atoms at rest. Vzz is the tensor's principal value of largest size. A coupling is the size of eQVzz/h, for the isotope's tabulated quadrupole moment Q (Stone, IAEA, INDC(NDS)-0833, 2021). A site's number counts its element's sites in the structure's order.", "Spin–orbit coupling is left out, which can move the gradients at and beside Pt and Sb. In our tests it moved some heavy elements' by next to nothing, and Bi's in Bi₂Se₃ by over half."], "caution": "Some of these results are doubtful; see the notes after them.", "values": {"sites": {"Sc": {"Vzz_1e21_V_per_m2": 0.01}, "Pt1": {"Vzz_1e21_V_per_m2": -21.6, "asymmetry": 0.0, "Vzz_axis": "along c"}, "Pt2": {"Vzz_1e21_V_per_m2": -8.62, "asymmetry": 0.12, "Vzz_axis": "at right angles to c"}, "Pt3": {"Vzz_1e21_V_per_m2": -8.49, "asymmetry": 0.0, "Vzz_axis": "along c"}, "Pt4": {"Vzz_1e21_V_per_m2": -14.0, "asymmetry": 0.09, "Vzz_axis": "at right angles to c"}, "Sb": {"Vzz_1e21_V_per_m2": 3.97, "asymmetry": 0.0, "isotope": "121Sb", "quadrupole_coupling_size_MHz": 52.1, "highest_NQR_line_MHz": 15.6}}}, "structure": {"cell": {"a": 3.987, "c": 12.097}, "sites": [["Sc", "2g", 0, 0, 0.3382], ["Pt", "1c", 0.5, 0.5, 0], ["Pt", "2e", 0, 0.5, 0.5], ["Pt", "2h", 0.5, 0.5, 0.3348], ["Pt", "4i", 0, 0.5, 0.1716], ["Sb", "1a", 0, 0, 0]], "relaxed_in": "r²SCAN", "starting_structure": "a calculated one from the Alexandria database"}, "ground_state": {"method": "r²SCAN", "program": "dft", "energy_above_hull_meV_per_atom": 37, "magnetic_order": "none"}, "notes_on_the_results": {"notes": ["By Löwdin's projections in the DFT code, Pt1's d orbitals hold 9.09 electrons, and dxy + dx²−y² − (dxz + dyz)/2 − dz² is −0.02, with z along the axis of Vzz; Pt2's d orbitals hold 8.99 electrons, and dxy + dx²−y² − (dxz + dyz)/2 − dz² is +0.07, with z along the axis of Vzz; Pt4's d orbitals hold 9.04 electrons, and dxy + dx²−y² − (dxz + dyz)/2 − dz² is +0.03, with z along the axis of Vzz. These counts move charge from anions to cations, so they compare only between sites with like neighbours, and to about 0.03 electron. A positive imbalance makes Vzz more positive, but uneven p orbitals, which aren't counted, often outweigh it.", "The gradient at Pt1, Pt2, Pt3 and Pt4 is what is left of large parts that cancel.", "At Sc and Sb, a coarser mesh of k-points may change the gradient by up to a quarter, or by 0.04 × 10²¹ V/m² where it is small.", "We haven't compared a gradient at Pt1, Pt2, Pt3 and Pt4 with measurement, so the known error doesn't cover it.", "At Sc the asymmetry comes out as 0.00, and 45Sc's coupling and highest NQR line as 0.069 and 0.015 MHz. Only Vzz is given as a value, and it shows only that the gradient is near zero, since in a metal so small a one may be mostly the k-mesh's noise."]}, "run_times": {"this_property": ["r²SCAN single point with electric field gradients (12 atoms, 968 k-points): 81 s on 4 vCPUs (Intel Xeon).", "r²SCAN single point with electric field gradients on a coarser k-mesh as a check (12 atoms, 486 k-points): 48 s on 4 vCPUs (Intel Xeon).", "r²SCAN single point (12 atoms, 486 k-points): 36 s on 4 vCPUs (AMD EPYC).", "Together these used 11 vCPU-minutes."]}}